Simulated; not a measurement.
{"material": "amorphous Ga₀.₈Al₀.₂O₀.₉₁N₀.₃₉ on 4H-SiC", "family": "amorphous insulators on GaN and silicon carbide", "design": {"channel": "4H-SiC", "host": "Ga", "guest": "Al", "share": 0.2, "nitrogen": 0.3}, "what": "one periodic stack of amorphous Ga₀.₈Al₀.₂O₀.₉₁N₀.₃₉ and 4H-SiC(0001), with two interfaces", "formula": "Al11Ga44C120H24N25O57Si120", "method": "Quenched from the melt with the learned potential PET-MAD, and partly relaxed in r²SCAN with the channel's inner planes held. The barriers use this stack's line-up, HSE06 edges for the channel, and dielectric-dependent PBE0 edges for the vibrating glass. The channel is two mirrored halves, whose backs are capped with hydrogen and face each other across a gap.", "check_against_measurements": {"summary": "Barriers for holes were compared with 18 photoemission values from three groups, mostly of simple oxides on GaN. A change of insulator within one group's values was 0.63 eV off, against 1.03 eV for predicting no change, but among the metal oxides alone it was hardly better than predicting no change. Barriers for electrons failed the same check (1.6 eV off, no better than no change), and oxynitrides, the interface's own dipole and the other properties are unchecked.", "properties": {"barrier for holes": {"bar": "missed, with an error in a change of 0.63 eV, where 0.5 was allowed and predicting no change gives 1.03", "least_change_taken_as_resolved": "0.65 eV"}}, "failed": {"barrier for electrons": "an error in a change of 1.63 eV, against a bar of 0.50 and 1.60 for predicting no change"}}, "known_limit": "Against 12 measured cases on GaN and SiC, ten of this method's conduction edges were within about 0.8 eV, as often high as low. MgO's was about 3 eV too low, and that of an oxide of Al and Ti 1.5 eV too high. So a change in the barrier for electrons between insulators was no better than predicting none.", "caveats": ["By our own rule, a cell is partly crystallised if its cations' strongest Bragg peak is over half a perfect crystal's. Glassy ones have 0.15 to 0.4 of it, and some lie between.", "The hybrid's gaps of these glasses can miss those of real films by about 2 eV either way. Silica's is 9.9 eV against a measured 8.9 (Afanas'ev and Stesmans, 2000), and MgO's barriers on GaN are 2.3 eV for holes and 0.1 for electrons, against a measured 1.2 and 2.8 (Supardan and colleagues, 2019)."], "quench_ps": 13.8, "partly_crystallised": false, "strongest_bragg_peak_of_the_cations": 0.194, "barriers_ev": {"electrons": -1.136, "holes": 1.908}, "r2scan_gap_at_one_k_point_ev": 1.363, "largest_force_left_ev_angstrom": 0.192, "structure_from_learned_potential": {"lattice_angstrom": [[9.228, 5.328, 0.0], [-9.228, 5.328, 0.0], [0.0, 0.0, 47.032]], "sites_fractional": [["Si", 0.9995, 0.5041, 0.5839], ["Si", 0.1644, 0.8343, 0.5827], ["Si", 0.0011, 0.0045, 0.5811], ["Si", 0.1732, 0.3438, 0.5862], ["Si", 0.3345, 0.6729, 0.5832], ["Si", 0.3314, 0.1696, 0.5854], ["Si", 0.503, 0.5054, 0.5831], ["Si", 0.6677, 0.8403, 0.5796], ["Si", 0.5017, 0.0055, 0.5848], ["Si", 0.6651, 0.3358, 0.5837], ["Si", 0.8302, 0.6719, 0.5816], ["Si", 0.8356, 0.1723, 0.5811], ["C", 0.1659, 0.6692, 0.5696], ["C", 0.3331, 0.0034, 0.571], ["C", 0.1696, 0.1739, 0.5704], ["C", 0.3356, 0.5065, 0.57], ["C", 0.4992, 0.8395, 0.5693], ["C", 0.4982, 0.334, 0.5703], ["C", 0.6655, 0.6714, 0.568], ["C", 0.8351, 0.0059, 0.5676], ["C", 0.6668, 0.1709, 0.5697], ["C", 0.8314, 0.5026, 0.5702], ["C", 0.0003, 0.8357, 0.5686], ["C", 0.0036, 0.3394, 0.5703], ["Si", 0.1664, 0.6668, 0.5295], ["Si", 0.3334, 0.001, 0.53], ["Si", 0.1681, 0.1689, 0.5299], ["Si", 0.3332, 0.5007, 0.5299], ["Si", 0.4992, 0.8344, 0.5292], ["Si", 0.4991, 0.3328, 0.5298], ["Si", 0.666, 0.6669, 0.5286], ["Si", 0.8339, 0.0012, 0.5283], ["Si", 0.6661, 0.1672, 0.5294], ["Si", 0.8327, 0.4999, 0.5296], ["Si", 0.0003, 0.8336, 0.5289], ["Si", 0.0015, 0.3347, 0.5298], ["C", 0.1667, 0.5, 0.5159], ["C", 0.3333, 0.8333, 0.5159], ["C", 0.1667, 1.0, 0.5159], ["C", 0.3333, 0.3333, 0.5159], ["C", 0.5, 0.6667, 0.5159], ["C", 0.5, 0.1667, 0.5159], ["C", 0.6667, 0.5, 0.5159], ["C", 0.8333, 0.8333, 0.5159], ["C", 0.6667, 1.0, 0.5159], ["C", 0.8333, 0.3333, 0.5159], ["C", 0.0, 0.6667, 0.5159], ["C", 0.0, 0.1667, 0.5159], ["Si", 0.1667, 0.5, 0.4756], ["Si", 0.3333, 0.8333, 0.4756], ["Si", 0.1667, 1.0, 0.4756], ["Si", 0.3333, 0.3333, 0.4756], ["Si", 0.5, 0.6667, 0.4756], ["Si", 0.5, 0.1667, 0.4756], ["Si", 0.6667, 0.5, 0.4756], ["Si", 0.8333, 0.8333, 0.4756], ["Si", 0.6667, 1.0, 0.4756], ["Si", 0.8333, 0.3333, 0.4756], ["Si", 0.0, 0.6667, 0.4756], ["Si", 0.0, 0.1667, 0.4756], ["C", 0.1667, 0.6667, 0.4622], ["C", 0.3333, 0.0, 0.4622], ["C", 0.1667, 0.1667, 0.4622], ["C", 0.3333, 0.5, 0.4622], ["C", 0.5, 0.8333, 0.4622], ["C", 0.5, 0.3333, 0.4622], ["C", 0.6667, 0.6667, 0.4622], ["C", 0.8333, 0.0, 0.4622], ["C", 0.6667, 0.1667, 0.4622], ["C", 0.8333, 0.5, 0.4622], ["C", 0.0, 0.8333, 0.4622], ["C", 0.0, 0.3333, 0.4622], ["Si", 0.1667, 0.6667, 0.4221], ["Si", 0.3333, 0.0, 0.4221], ["Si", 0.1667, 0.1667, 0.4221], ["Si", 0.3333, 0.5, 0.4221], ["Si", 0.5, 0.8333, 0.4221], ["Si", 0.5, 0.3333, 0.4221], ["Si", 0.6667, 0.6667, 0.4221], ["Si", 0.8333, 0.0, 0.4221], ["Si", 0.6667, 0.1667, 0.4221], ["Si", 0.8333, 0.5, 0.4221], ["Si", 0.0, 0.8333, 0.4221], ["Si", 0.0, 0.3333, 0.4221], ["C", 1.0, 0.5, 0.4088], ["C", 0.1667, 0.8333, 0.4088], ["C", 0.0, 0.0, 0.4088], ["C", 0.1667, 0.3333, 0.4088], ["C", 0.3333, 0.6667, 0.4088], ["C", 0.3333, 0.1667, 0.4088], ["C", 0.5, 0.5, 0.4088], ["C", 0.6667, 0.8333, 0.4088], ["C", 0.5, 1.0, 0.4088], ["C", 0.6667, 0.3333, 0.4088], ["C", 0.8333, 0.6667, 0.4088], ["C", 0.8333, 0.1667, 0.4088], ["Si", 1.0, 0.5, 0.3685], ["Si", 0.1667, 0.8333, 0.3685], ["Si", 0.0, 0.0, 0.3685], ["Si", 0.1667, 0.3333, 0.3685], ["Si", 0.3333, 0.6667, 0.3685], ["Si", 0.3333, 0.1667, 0.3685], ["Si", 0.5, 0.5, 0.3685], ["Si", 0.6667, 0.8333, 0.3685], ["Si", 0.5, 1.0, 0.3685], ["Si", 0.6667, 0.3333, 0.3685], ["Si", 0.8333, 0.6667, 0.3685], ["Si", 0.8333, 0.1667, 0.3685], ["C", 0.1667, 0.6667, 0.3551], ["C", 0.3333, 0.0, 0.3551], ["C", 0.1667, 0.1667, 0.3551], ["C", 0.3333, 0.5, 0.3551], ["C", 0.5, 0.8333, 0.3551], ["C", 0.5, 0.3333, 0.3551], ["C", 0.6667, 0.6667, 0.3551], ["C", 0.8333, 0.0, 0.3551], ["C", 0.6667, 0.1667, 0.3551], ["C", 0.8333, 0.5, 0.3551], ["C", 0.0, 0.8333, 0.3551], ["C", 0.0, 0.3333, 0.3551], ["H", 0.1667, 0.6667, 0.3324], ["H", 0.3333, 0.0, 0.3324], ["H", 0.1667, 0.1667, 0.3324], ["H", 0.3333, 0.5, 0.3324], ["H", 0.5, 0.8333, 0.3324], ["H", 0.5, 0.3333, 0.3324], ["H", 0.6667, 0.6667, 0.3324], ["H", 0.8333, 0.0, 0.3324], ["H", 0.6667, 0.1667, 0.3324], ["H", 0.8333, 0.5, 0.3324], ["H", 0.0, 0.8333, 0.3324], ["H", 0.0, 0.3333, 0.3324], ["Si", 0.0026, 0.5042, 0.9988], ["Si", 0.1704, 0.8376, 0.001], ["Si", 0.0074, 0.0048, 0.9994], ["Si", 0.1669, 0.3336, 0.999], ["Si", 0.3348, 0.6682, 0.9992], ["Si", 0.3365, 0.1723, 0.0002], ["Si", 0.5017, 0.5027, 0.0013], ["Si", 0.67, 0.8397, 0.0001], ["Si", 0.4994, 0.002, 0.001], ["Si", 0.6689, 0.3355, 0.9986], ["Si", 0.8341, 0.671, 0.0011], ["Si", 0.8341, 0.169, 0.9983], ["C", 0.1681, 0.668, 0.0133], ["C", 0.3344, 0.0044, 0.014], ["C", 0.1696, 0.1703, 0.0138], ["C", 0.3342, 0.5014, 0.0133], ["C", 0.5012, 0.8346, 0.0131], ["C", 0.5049, 0.337, 0.0134], ["C", 0.6682, 0.6715, 0.0135], ["C", 0.8373, 0.0051, 0.0124], ["C", 0.6693, 0.1701, 0.0128], ["C", 0.8352, 0.5028, 0.0124], ["C", 0.0009, 0.8355, 0.0137], ["C", 0.9992, 0.336, 0.0123], ["Si", 0.1667, 0.6662, 0.0533], ["Si", 0.3333, 0.0008, 0.0537], ["Si", 0.1671, 0.1674, 0.0534], ["Si", 0.3331, 0.5, 0.0533], ["Si", 0.4999, 0.833, 0.0533], ["Si", 0.5009, 0.3336, 0.0535], ["Si", 0.6669, 0.6677, 0.0537], ["Si", 0.8342, 0.0015, 0.053], ["Si", 0.6676, 0.1677, 0.0531], ["Si", 0.8339, 0.5001, 0.0532], ["Si", 0.0001, 0.8338, 0.0536], ["Si", 0.9996, 0.3338, 0.0529], ["C", 0.1667, 0.5, 0.0668], ["C", 0.3333, 0.8333, 0.0668], ["C", 0.1667, 1.0, 0.0668], ["C", 0.3333, 0.3333, 0.0668], ["C", 0.5, 0.6667, 0.0668], ["C", 0.5, 0.1667, 0.0668], ["C", 0.6667, 0.5, 0.0668], ["C", 0.8333, 0.8333, 0.0668], ["C", 0.6667, 1.0, 0.0668], ["C", 0.8333, 0.3333, 0.0668], ["C", 0.0, 0.6667, 0.0668], ["C", 0.0, 0.1667, 0.0668], ["Si", 0.1667, 0.5, 0.1071], ["Si", 0.3333, 0.8333, 0.1071], ["Si", 0.1667, 1.0, 0.1071], ["Si", 0.3333, 0.3333, 0.1071], ["Si", 0.5, 0.6667, 0.1071], ["Si", 0.5, 0.1667, 0.1071], ["Si", 0.6667, 0.5, 0.1071], ["Si", 0.8333, 0.8333, 0.1071], ["Si", 0.6667, 1.0, 0.1071], ["Si", 0.8333, 0.3333, 0.1071], ["Si", 0.0, 0.6667, 0.1071], ["Si", 0.0, 0.1667, 0.1071], ["C", 0.1667, 0.6667, 0.1205], ["C", 0.3333, 0.0, 0.1205], ["C", 0.1667, 0.1667, 0.1205], ["C", 0.3333, 0.5, 0.1205], ["C", 0.5, 0.8333, 0.1205], ["C", 0.5, 0.3333, 0.1205], ["C", 0.6667, 0.6667, 0.1205], ["C", 0.8333, 0.0, 0.1205], ["C", 0.6667, 0.1667, 0.1205], ["C", 0.8333, 0.5, 0.1205], ["C", 0.0, 0.8333, 0.1205], ["C", 0.0, 0.3333, 0.1205], ["Si", 0.1667, 0.6667, 0.1606], ["Si", 0.3333, 0.0, 0.1606], ["Si", 0.1667, 0.1667, 0.1606], ["Si", 0.3333, 0.5, 0.1606], ["Si", 0.5, 0.8333, 0.1606], ["Si", 0.5, 0.3333, 0.1606], ["Si", 0.6667, 0.6667, 0.1606], ["Si", 0.8333, 0.0, 0.1606], ["Si", 0.6667, 0.1667, 0.1606], ["Si", 0.8333, 0.5, 0.1606], ["Si", 0.0, 0.8333, 0.1606], ["Si", 0.0, 0.3333, 0.1606], ["C", 1.0, 0.5, 0.1739], ["C", 0.1667, 0.8333, 0.1739], ["C", 0.0, 0.0, 0.1739], ["C", 0.1667, 0.3333, 0.1739], ["C", 0.3333, 0.6667, 0.1739], ["C", 0.3333, 0.1667, 0.1739], ["C", 0.5, 0.5, 0.1739], ["C", 0.6667, 0.8333, 0.1739], ["C", 0.5, 1.0, 0.1739], ["C", 0.6667, 0.3333, 0.1739], ["C", 0.8333, 0.6667, 0.1739], ["C", 0.8333, 0.1667, 0.1739], ["Si", 1.0, 0.5, 0.2141], ["Si", 0.1667, 0.8333, 0.2141], ["Si", 0.0, 0.0, 0.2141], ["Si", 0.1667, 0.3333, 0.2141], ["Si", 0.3333, 0.6667, 0.2141], ["Si", 0.3333, 0.1667, 0.2141], ["Si", 0.5, 0.5, 0.2141], ["Si", 0.6667, 0.8333, 0.2141], ["Si", 0.5, 1.0, 0.2141], ["Si", 0.6667, 0.3333, 0.2141], ["Si", 0.8333, 0.6667, 0.2141], ["Si", 0.8333, 0.1667, 0.2141], ["C", 0.1667, 0.6667, 0.2275], ["C", 0.3333, 0.0, 0.2275], ["C", 0.1667, 0.1667, 0.2275], ["C", 0.3333, 0.5, 0.2275], ["C", 0.5, 0.8333, 0.2275], ["C", 0.5, 0.3333, 0.2275], ["C", 0.6667, 0.6667, 0.2275], ["C", 0.8333, 0.0, 0.2275], ["C", 0.6667, 0.1667, 0.2275], ["C", 0.8333, 0.5, 0.2275], ["C", 0.0, 0.8333, 0.2275], ["C", 0.0, 0.3333, 0.2275], ["H", 0.1667, 0.6667, 0.2503], ["H", 0.3333, 0.0, 0.2503], ["H", 0.1667, 0.1667, 0.2503], ["H", 0.3333, 0.5, 0.2503], ["H", 0.5, 0.8333, 0.2503], ["H", 0.5, 0.3333, 0.2503], ["H", 0.6667, 0.6667, 0.2503], ["H", 0.8333, 0.0, 0.2503], ["H", 0.6667, 0.1667, 0.2503], ["H", 0.8333, 0.5, 0.2503], ["H", 0.0, 0.8333, 0.2503], ["H", 0.0, 0.3333, 0.2503], ["O", 0.4771, 0.6302, 0.7736], ["O", 0.9762, 0.1237, 0.6637], ["O", 0.8242, 0.1673, 0.9621], ["O", 0.6795, 0.8395, 0.9648], ["Ga", 0.1164, 0.049, 0.8491], ["Al", 0.1806, 0.4996, 0.9483], ["Al", 0.386, 0.23, 0.889], ["Ga", 0.9909, 0.7587, 0.7864], ["O", 0.0271, 0.3872, 0.7942], ["N", 0.188, 0.3535, 0.6227], ["N", 0.5574, 0.4165, 0.6768], ["Ga", 0.904, 0.4567, 0.8061], ["Ga", 0.501, 0.8556, 0.6466], ["O", 0.3734, 0.8986, 0.6685], ["O", 0.9426, 0.8722, 0.8111], ["Ga", 0.6438, 0.1835, 0.8898], ["Ga", 0.6848, 0.1739, 0.6399], ["Ga", 0.5805, 0.293, 0.7767], ["O", 0.0194, 0.7922, 0.9165], ["N", 0.005, 0.5098, 0.9594], ["O", 0.1678, 0.835, 0.9667], ["N", 0.1783, 0.5775, 0.6748], ["N", 0.3432, 0.827, 0.8222], ["N", 0.7255, 0.8011, 0.9128], ["O", 0.0328, 0.6412, 0.7609], ["Ga", 0.9765, 0.8356, 0.6375], ["O", 0.6762, 0.8539, 0.6147], ["N", 0.6822, 0.8795, 0.818], ["N", 0.9745, 0.1, 0.7707], ["O", 0.2876, 0.4068, 0.686], ["Al", 0.2749, 0.4597, 0.8785], ["O", 0.3401, 0.3459, 0.8639], ["O", 0.5715, 0.3689, 0.8136], ["N", 0.0311, 0.1549, 0.8326], ["O", 0.2372, 0.0548, 0.8804], ["O", 0.9174, 0.9093, 0.7129], ["Ga", 0.0276, 0.84, 0.6936], ["N", 0.3279, 0.1681, 0.6246], ["N", 0.5238, 0.5108, 0.6188], ["Ga", 0.0503, 0.5988, 0.6511], ["N", 0.5032, 0.011, 0.6221], ["Ga", 0.8955, 0.4829, 0.7408], ["Al", 0.836, 0.0121, 0.6343], ["O", 0.9805, 0.8757, 0.8671], ["N", 0.3479, 0.753, 0.733], ["O", 0.136, 0.9667, 0.6637], ["O", 0.1737, 0.7162, 0.876], ["Ga", 0.8755, 0.7239, 0.8408], ["O", 0.334, 0.87, 0.915], ["O", 0.6313, 0.0347, 0.9162], ["N", 0.8308, 0.3307, 0.9021], ["O", 0.6058, 0.1904, 0.7251], ["O", 0.826, 0.1602, 0.6163], ["Ga", 0.2932, 0.5271, 0.6451], ["O", 0.6101, 0.0734, 0.8542], ["Ga", 0.1503, 0.4353, 0.7048], ["O", 0.6946, 0.6245, 0.854], ["Ga", 0.7701, 0.5006, 0.6777], ["O", 0.2116, 0.4019, 0.7427], ["N", 0.1352, 0.4671, 0.8525], ["N", 0.4887, 0.6761, 0.6617], ["O", 0.3027, 0.2797, 0.9173], ["O", 0.9943, 0.5032, 0.6182], ["Ga", 0.5611, 0.3259, 0.7139], ["O", 0.8199, 0.3444, 0.8383], ["Ga", 0.6723, 0.5774, 0.7417], ["O", 0.9643, 0.0746, 0.9167], ["Ga", 0.6133, 0.2334, 0.8338], ["Al", 0.1191, 0.3497, 0.8216], ["Al", 0.8549, 0.9814, 0.7411], ["O", 0.3222, 0.654, 0.9646], ["Al", 0.4738, 0.5375, 0.6873], ["O", 0.3361, 0.6845, 0.618], ["O", 0.6973, 0.0079, 0.6608], ["O", 0.5546, 0.6305, 0.7197], ["Ga", 0.0087, 0.6929, 0.9495], ["Ga", 0.3214, 0.7096, 0.898], ["N", 0.1584, 0.3347, 0.9632], ["Ga", 0.0257, 0.2984, 0.7588], ["Ga", 0.1742, 0.6736, 0.8374], ["N", 0.959, 0.3581, 0.7256], ["O", 0.6559, 0.3225, 0.6196], ["O", 0.3445, 0.1897, 0.9657], ["O", 0.5909, 0.5083, 0.916], ["Ga", 0.6599, 0.7564, 0.7884], ["O", 0.1578, 0.8191, 0.7144], ["O", 0.7833, 0.3914, 0.7748], ["N", 0.99, 0.6494, 0.8211], ["Ga", 0.1347, 0.1758, 0.9423], ["Ga", 0.4776, 0.3413, 0.9415], ["O", 0.0231, 0.0104, 0.9653], ["O", 0.2133, 0.5149, 0.911], ["Ga", 0.5381, 0.9106, 0.8307], ["Al", 0.2058, 0.7827, 0.748], ["Ga", 0.2851, 0.7599, 0.6959], ["O", 0.8021, 0.0632, 0.7142], ["N", 0.7683, 0.5102, 0.7183], ["Ga", 0.6167, 0.6456, 0.8864], ["O", 0.5199, 0.5089, 0.9662], ["Al", 0.4746, 0.0198, 0.9329], ["Al", 0.502, 0.737, 0.7417], ["O", 0.1955, 0.8985, 0.7745], ["O", 0.8239, 0.6874, 0.616], ["Ga", 0.67, 0.6666, 0.9444], ["N", 0.2727, 0.3532, 0.8007], ["Ga", 0.7729, 0.2186, 0.7073], ["N", 0.9926, 0.004, 0.617], ["N", 0.9397, 0.6748, 0.6667], ["Ga", 0.8725, 0.0163, 0.812], ["O", 0.5396, 0.2614, 0.8678], ["O", 0.4848, 0.178, 0.9175], ["O", 0.7814, 0.6888, 0.7726], ["O", 0.8084, 0.8422, 0.659], ["Ga", 0.8354, 0.3386, 0.9425], ["Ga", 0.3882, 0.3138, 0.8265], ["Ga", 0.9217, 0.8903, 0.9043], ["O", 0.763, 0.3041, 0.6719], ["Ga", 0.1425, 0.1426, 0.7943], ["Ga", 0.3286, 0.9785, 0.8049], ["O", 0.6733, 0.3384, 0.9628], ["Ga", 0.6451, 0.6886, 0.6373], ["Ga", 0.138, 0.1694, 0.6388], ["O", 0.4943, 0.9975, 0.9673], ["Ga", 0.3104, 0.9873, 0.6408], ["Ga", 0.7649, 0.9922, 0.9339], ["Ga", 0.366, 0.4316, 0.7656], ["N", 0.2595, 0.099, 0.8196], ["Ga", 0.9464, 0.3895, 0.8705], ["Al", 0.8427, 0.9835, 0.685], ["O", 0.6803, 0.8665, 0.7543], ["O", 0.1541, 0.832, 0.6183], ["O", 0.5297, 0.1203, 0.7978], ["O", 0.4336, 0.6428, 0.879], ["N", 0.5038, 0.377, 0.7508], ["Ga", 0.1832, 0.8743, 0.8939], ["O", 0.8329, 0.6725, 0.9651], ["Ga", 0.4967, 0.3458, 0.6377]]}, "structure_after_r2scan": {"lattice_angstrom": [[9.228, 5.328, 0.0], [-9.228, 5.328, 0.0], [0.0, 0.0, 47.032]], "sites_fractional": [["Si", 0.999, 0.4998, 0.5834], ["Si", 0.1638, 0.8313, 0.582], ["Si", 0.9991, 0.0001, 0.5822], ["Si", 0.1714, 0.3389, 0.5852], ["Si", 0.3337, 0.6683, 0.5827], ["Si", 0.3298, 0.1642, 0.5851], ["Si", 0.5022, 0.5012, 0.5833], ["Si", 0.6666, 0.8375, 0.5809], ["Si", 0.5003, 0.0015, 0.5845], ["Si", 0.6653, 0.3324, 0.5829], ["Si", 0.8296, 0.6689, 0.5819], ["Si", 0.8365, 0.1682, 0.5811], ["C", 0.1659, 0.6662, 0.5696], ["C", 0.3329, 0.0002, 0.5706], ["C", 0.1674, 0.1687, 0.5704], ["C", 0.3352, 0.5027, 0.5698], ["C", 0.4992, 0.8361, 0.5696], ["C", 0.4973, 0.3305, 0.5702], ["C", 0.6649, 0.6693, 0.5687], ["C", 0.8337, 0.0011, 0.5683], ["C", 0.6672, 0.1673, 0.5697], ["C", 0.8312, 0.5006, 0.5702], ["C", 0.999, 0.8329, 0.5688], ["C", 0.0025, 0.3353, 0.5698], ["Si", 0.1663, 0.6662, 0.5294], ["Si", 0.3335, 0.0005, 0.5297], ["Si", 0.1674, 0.1675, 0.5299], ["Si", 0.3333, 0.5002, 0.5297], ["Si", 0.4996, 0.8339, 0.5292], ["Si", 0.4986, 0.3321, 0.5297], ["Si", 0.6659, 0.667, 0.5289], ["Si", 0.8336, 0.0001, 0.5286], ["Si", 0.6663, 0.1665, 0.5293], ["Si", 0.8328, 0.4999, 0.5295], ["Si", 0.9998, 0.8332, 0.529], ["Si", 0.0011, 0.3339, 0.5295], ["C", 0.1667, 0.5, 0.5159], ["C", 0.3333, 0.8333, 0.5159], ["C", 0.1667, 1.0, 0.5159], ["C", 0.3333, 0.3333, 0.5159], ["C", 0.5, 0.6667, 0.5159], ["C", 0.5, 0.1667, 0.5159], ["C", 0.6667, 0.5, 0.5159], ["C", 0.8333, 0.8333, 0.5159], ["C", 0.6667, 1.0, 0.5159], ["C", 0.8333, 0.3333, 0.5159], ["C", 0.0, 0.6667, 0.5159], ["C", 0.0, 0.1667, 0.5159], ["Si", 0.1667, 0.5, 0.4756], ["Si", 0.3333, 0.8333, 0.4756], ["Si", 0.1667, 1.0, 0.4756], ["Si", 0.3333, 0.3333, 0.4756], ["Si", 0.5, 0.6667, 0.4756], ["Si", 0.5, 0.1667, 0.4756], ["Si", 0.6667, 0.5, 0.4756], ["Si", 0.8333, 0.8333, 0.4756], ["Si", 0.6667, 1.0, 0.4756], ["Si", 0.8333, 0.3333, 0.4756], ["Si", 0.0, 0.6667, 0.4756], ["Si", 0.0, 0.1667, 0.4756], ["C", 0.1667, 0.6667, 0.4622], ["C", 0.3333, 0.0, 0.4622], ["C", 0.1667, 0.1667, 0.4622], ["C", 0.3333, 0.5, 0.4622], ["C", 0.5, 0.8333, 0.4622], ["C", 0.5, 0.3333, 0.4622], ["C", 0.6667, 0.6667, 0.4622], ["C", 0.8333, 0.0, 0.4622], ["C", 0.6667, 0.1667, 0.4622], ["C", 0.8333, 0.5, 0.4622], ["C", 0.0, 0.8333, 0.4622], ["C", 0.0, 0.3333, 0.4622], ["Si", 0.1667, 0.6667, 0.4221], ["Si", 0.3333, 0.0, 0.4221], ["Si", 0.1667, 0.1667, 0.4221], ["Si", 0.3333, 0.5, 0.4221], ["Si", 0.5, 0.8333, 0.4221], ["Si", 0.5, 0.3333, 0.4221], ["Si", 0.6667, 0.6667, 0.4221], ["Si", 0.8333, 0.0, 0.4221], ["Si", 0.6667, 0.1667, 0.4221], ["Si", 0.8333, 0.5, 0.4221], ["Si", 0.0, 0.8333, 0.4221], ["Si", 0.0, 0.3333, 0.4221], ["C", 1.0, 0.5, 0.4088], ["C", 0.1667, 0.8333, 0.4088], ["C", 0.0, 0.0, 0.4088], ["C", 0.1667, 0.3333, 0.4088], ["C", 0.3333, 0.6667, 0.4088], ["C", 0.3333, 0.1667, 0.4088], ["C", 0.5, 0.5, 0.4088], ["C", 0.6667, 0.8333, 0.4088], ["C", 0.5, 1.0, 0.4088], ["C", 0.6667, 0.3333, 0.4088], ["C", 0.8333, 0.6667, 0.4088], ["C", 0.8333, 0.1667, 0.4088], ["Si", 1.0, 0.5, 0.3685], ["Si", 0.1667, 0.8333, 0.3685], ["Si", 0.0, 0.0, 0.3685], ["Si", 0.1667, 0.3333, 0.3685], ["Si", 0.3333, 0.6667, 0.3685], ["Si", 0.3333, 0.1667, 0.3685], ["Si", 0.5, 0.5, 0.3685], ["Si", 0.6667, 0.8333, 0.3685], ["Si", 0.5, 1.0, 0.3685], ["Si", 0.6667, 0.3333, 0.3685], ["Si", 0.8333, 0.6667, 0.3685], ["Si", 0.8333, 0.1667, 0.3685], ["C", 0.1667, 0.6667, 0.3551], ["C", 0.3333, 0.0, 0.3551], ["C", 0.1667, 0.1667, 0.3551], ["C", 0.3333, 0.5, 0.3551], ["C", 0.5, 0.8333, 0.3551], ["C", 0.5, 0.3333, 0.3551], ["C", 0.6667, 0.6667, 0.3551], ["C", 0.8333, 0.0, 0.3551], ["C", 0.6667, 0.1667, 0.3551], ["C", 0.8333, 0.5, 0.3551], ["C", 0.0, 0.8333, 0.3551], ["C", 0.0, 0.3333, 0.3551], ["H", 0.1667, 0.6667, 0.3324], ["H", 0.3333, 0.0, 0.3324], ["H", 0.1667, 0.1667, 0.3324], ["H", 0.3333, 0.5, 0.3324], ["H", 0.5, 0.8333, 0.3324], ["H", 0.5, 0.3333, 0.3324], ["H", 0.6667, 0.6667, 0.3324], ["H", 0.8333, 0.0, 0.3324], ["H", 0.6667, 0.1667, 0.3324], ["H", 0.8333, 0.5, 0.3324], ["H", 0.0, 0.8333, 0.3324], ["H", 0.0, 0.3333, 0.3324], ["Si", 0.9999, 0.4978, 0.9992], ["Si", 0.1685, 0.8333, 0.0006], ["Si", 0.0056, 0.0, 0.9993], ["Si", 0.1637, 0.3273, 0.9991], ["Si", 0.3323, 0.663, 0.9991], ["Si", 0.3329, 0.1689, 0.9998], ["Si", 0.5001, 0.4982, 0.0011], ["Si", 0.6681, 0.834, 0.9997], ["Si", 0.497, 0.9975, 0.0006], ["Si", 0.6674, 0.3304, 0.9995], ["Si", 0.8323, 0.6664, 0.0012], ["Si", 0.8313, 0.1625, 0.9985], ["C", 0.1663, 0.6641, 0.0131], ["C", 0.3326, 0.0013, 0.0134], ["C", 0.1672, 0.1657, 0.0139], ["C", 0.3325, 0.4968, 0.013], ["C", 0.4996, 0.8307, 0.0126], ["C", 0.5026, 0.3324, 0.0132], ["C", 0.6664, 0.667, 0.0134], ["C", 0.8354, 0.9997, 0.0122], ["C", 0.667, 0.1649, 0.0128], ["C", 0.8333, 0.4985, 0.0125], ["C", 0.9995, 0.8314, 0.0135], ["C", 0.997, 0.3308, 0.0124], ["Si", 0.1663, 0.6656, 0.0533], ["Si", 0.3328, 0.0004, 0.0535], ["Si", 0.1668, 0.1666, 0.0535], ["Si", 0.3328, 0.4992, 0.0532], ["Si", 0.4996, 0.8323, 0.0532], ["Si", 0.5004, 0.3327, 0.0535], ["Si", 0.6666, 0.6671, 0.0537], ["Si", 0.8338, 0.0004, 0.053], ["Si", 0.667, 0.1667, 0.0532], ["Si", 0.8336, 0.4995, 0.0534], ["Si", 0.9999, 0.8333, 0.0536], ["Si", 0.9992, 0.3329, 0.053], ["C", 0.1667, 0.5, 0.0668], ["C", 0.3333, 0.8333, 0.0668], ["C", 0.1667, 1.0, 0.0668], ["C", 0.3333, 0.3333, 0.0668], ["C", 0.5, 0.6667, 0.0668], ["C", 0.5, 0.1667, 0.0668], ["C", 0.6667, 0.5, 0.0668], ["C", 0.8333, 0.8333, 0.0668], ["C", 0.6667, 1.0, 0.0668], ["C", 0.8333, 0.3333, 0.0668], ["C", 0.0, 0.6667, 0.0668], ["C", 0.0, 0.1667, 0.0668], ["Si", 0.1667, 0.5, 0.1071], ["Si", 0.3333, 0.8333, 0.1071], ["Si", 0.1667, 1.0, 0.1071], ["Si", 0.3333, 0.3333, 0.1071], ["Si", 0.5, 0.6667, 0.1071], ["Si", 0.5, 0.1667, 0.1071], ["Si", 0.6667, 0.5, 0.1071], ["Si", 0.8333, 0.8333, 0.1071], ["Si", 0.6667, 1.0, 0.1071], ["Si", 0.8333, 0.3333, 0.1071], ["Si", 0.0, 0.6667, 0.1071], ["Si", 0.0, 0.1667, 0.1071], ["C", 0.1667, 0.6667, 0.1205], ["C", 0.3333, 0.0, 0.1205], ["C", 0.1667, 0.1667, 0.1205], ["C", 0.3333, 0.5, 0.1205], ["C", 0.5, 0.8333, 0.1205], ["C", 0.5, 0.3333, 0.1205], ["C", 0.6667, 0.6667, 0.1205], ["C", 0.8333, 0.0, 0.1205], ["C", 0.6667, 0.1667, 0.1205], ["C", 0.8333, 0.5, 0.1205], ["C", 0.0, 0.8333, 0.1205], ["C", 0.0, 0.3333, 0.1205], ["Si", 0.1667, 0.6667, 0.1606], ["Si", 0.3333, 0.0, 0.1606], ["Si", 0.1667, 0.1667, 0.1606], ["Si", 0.3333, 0.5, 0.1606], ["Si", 0.5, 0.8333, 0.1606], ["Si", 0.5, 0.3333, 0.1606], ["Si", 0.6667, 0.6667, 0.1606], ["Si", 0.8333, 0.0, 0.1606], ["Si", 0.6667, 0.1667, 0.1606], ["Si", 0.8333, 0.5, 0.1606], ["Si", 0.0, 0.8333, 0.1606], ["Si", 0.0, 0.3333, 0.1606], ["C", 1.0, 0.5, 0.1739], ["C", 0.1667, 0.8333, 0.1739], ["C", 0.0, 0.0, 0.1739], ["C", 0.1667, 0.3333, 0.1739], ["C", 0.3333, 0.6667, 0.1739], ["C", 0.3333, 0.1667, 0.1739], ["C", 0.5, 0.5, 0.1739], ["C", 0.6667, 0.8333, 0.1739], ["C", 0.5, 1.0, 0.1739], ["C", 0.6667, 0.3333, 0.1739], ["C", 0.8333, 0.6667, 0.1739], ["C", 0.8333, 0.1667, 0.1739], ["Si", 1.0, 0.5, 0.2141], ["Si", 0.1667, 0.8333, 0.2141], ["Si", 0.0, 0.0, 0.2141], ["Si", 0.1667, 0.3333, 0.2141], ["Si", 0.3333, 0.6667, 0.2141], ["Si", 0.3333, 0.1667, 0.2141], ["Si", 0.5, 0.5, 0.2141], ["Si", 0.6667, 0.8333, 0.2141], ["Si", 0.5, 1.0, 0.2141], ["Si", 0.6667, 0.3333, 0.2141], ["Si", 0.8333, 0.6667, 0.2141], ["Si", 0.8333, 0.1667, 0.2141], ["C", 0.1667, 0.6667, 0.2275], ["C", 0.3333, 0.0, 0.2275], ["C", 0.1667, 0.1667, 0.2275], ["C", 0.3333, 0.5, 0.2275], ["C", 0.5, 0.8333, 0.2275], ["C", 0.5, 0.3333, 0.2275], ["C", 0.6667, 0.6667, 0.2275], ["C", 0.8333, 0.0, 0.2275], ["C", 0.6667, 0.1667, 0.2275], ["C", 0.8333, 0.5, 0.2275], ["C", 0.0, 0.8333, 0.2275], ["C", 0.0, 0.3333, 0.2275], ["H", 0.1667, 0.6667, 0.2503], ["H", 0.3333, 0.0, 0.2503], ["H", 0.1667, 0.1667, 0.2503], ["H", 0.3333, 0.5, 0.2503], ["H", 0.5, 0.8333, 0.2503], ["H", 0.5, 0.3333, 0.2503], ["H", 0.6667, 0.6667, 0.2503], ["H", 0.8333, 0.0, 0.2503], ["H", 0.6667, 0.1667, 0.2503], ["H", 0.8333, 0.5, 0.2503], ["H", 0.0, 0.8333, 0.2503], ["H", 0.0, 0.3333, 0.2503], ["O", 0.4741, 0.576, 0.7728], ["O", 0.9997, 0.1242, 0.6669], ["O", 0.8193, 0.1557, 0.9623], ["O", 0.6775, 0.8275, 0.9642], ["Ga", 0.1157, 0.0086, 0.849], ["Al", 0.1753, 0.4892, 0.9489], ["Al", 0.3813, 0.1971, 0.8893], ["Ga", 0.9888, 0.705, 0.786], ["O", 0.0243, 0.338, 0.7935], ["N", 0.1867, 0.3451, 0.6215], ["N", 0.5577, 0.3909, 0.676], ["Ga", 0.8995, 0.4053, 0.805], ["Ga", 0.4843, 0.8314, 0.6432], ["O", 0.3592, 0.8614, 0.6672], ["O", 0.94, 0.8212, 0.8102], ["Ga", 0.6543, 0.1403, 0.8878], ["Ga", 0.6898, 0.174, 0.638], ["Ga", 0.5757, 0.2476, 0.7774], ["O", 0.0131, 0.7661, 0.9162], ["N", 0.9996, 0.4978, 0.9596], ["O", 0.1652, 0.8271, 0.9662], ["N", 0.1653, 0.5329, 0.6749], ["N", 0.3428, 0.7798, 0.8238], ["N", 0.7168, 0.7699, 0.9116], ["O", 0.0246, 0.586, 0.7595], ["Ga", 0.9845, 0.8236, 0.6374], ["O", 0.6717, 0.8507, 0.6171], ["N", 0.6791, 0.827, 0.8178], ["N", 0.9679, 0.0504, 0.7713], ["O", 0.2899, 0.3725, 0.6841], ["Al", 0.2716, 0.4003, 0.8847], ["O", 0.3556, 0.3132, 0.8624], ["O", 0.5709, 0.3219, 0.814], ["N", 0.0286, 0.1078, 0.8315], ["O", 0.2314, 0.0205, 0.8809], ["O", 0.9455, 0.8761, 0.7156], ["Ga", 0.0409, 0.7979, 0.6935], ["N", 0.326, 0.1575, 0.6247], ["N", 0.5239, 0.5038, 0.6192], ["Ga", 0.0036, 0.5153, 0.655], ["N", 0.5021, 0.0033, 0.6223], ["Ga", 0.8864, 0.4252, 0.7389], ["Al", 0.8391, 0.0117, 0.6381], ["O", 0.9759, 0.836, 0.8665], ["N", 0.3452, 0.6991, 0.732], ["O", 0.1355, 0.9426, 0.6657], ["O", 0.1638, 0.6777, 0.8751], ["Ga", 0.8751, 0.6786, 0.8407], ["O", 0.3312, 0.8393, 0.9129], ["O", 0.6202, 0.0056, 0.9166], ["N", 0.8312, 0.2969, 0.9018], ["O", 0.6066, 0.142, 0.7135], ["O", 0.8302, 0.1535, 0.6163], ["Ga", 0.2905, 0.5117, 0.6445], ["O", 0.623, 0.0281, 0.8531], ["Ga", 0.1427, 0.3843, 0.7026], ["O", 0.6958, 0.5817, 0.855], ["Ga", 0.7664, 0.4877, 0.6782], ["O", 0.2027, 0.3394, 0.741], ["N", 0.1346, 0.4202, 0.8533], ["N", 0.4857, 0.6586, 0.6627], ["O", 0.2646, 0.2599, 0.9102], ["O", 0.9964, 0.4965, 0.6174], ["Ga", 0.5644, 0.2848, 0.7115], ["O", 0.8164, 0.2995, 0.8382], ["Ga", 0.6642, 0.5257, 0.7424], ["O", 0.9494, 0.0449, 0.916], ["Ga", 0.61, 0.184, 0.8339], ["Al", 0.1176, 0.3044, 0.8216], ["Al", 0.8536, 0.9298, 0.7417], ["O", 0.3171, 0.6447, 0.9645], ["Al", 0.4722, 0.5079, 0.6862], ["O", 0.341, 0.6764, 0.6178], ["O", 0.7156, 0.0456, 0.6632], ["O", 0.5543, 0.5846, 0.7196], ["Ga", 0.0054, 0.6796, 0.9503], ["Ga", 0.3139, 0.6717, 0.8964], ["N", 0.1509, 0.3234, 0.9632], ["Ga", 0.0168, 0.2459, 0.7572], ["Ga", 0.1703, 0.6223, 0.8375], ["N", 0.9514, 0.3037, 0.7231], ["O", 0.6535, 0.3146, 0.6186], ["O", 0.3374, 0.1927, 0.9651], ["O", 0.5863, 0.4738, 0.9164], ["Ga", 0.6549, 0.7011, 0.7887], ["O", 0.1653, 0.7764, 0.7149], ["O", 0.7768, 0.3339, 0.7738], ["N", 0.9866, 0.5982, 0.8207], ["Ga", 0.1303, 0.1677, 0.9419], ["Ga", 0.503, 0.3228, 0.9441], ["O", 0.0234, 0.0044, 0.9651], ["O", 0.2009, 0.4884, 0.9118], ["Ga", 0.5383, 0.8608, 0.8311], ["Al", 0.203, 0.7265, 0.7477], ["Ga", 0.2867, 0.7173, 0.6945], ["O", 0.8146, 0.0147, 0.7138], ["N", 0.7625, 0.4657, 0.7185], ["Ga", 0.6119, 0.6068, 0.8862], ["O", 0.5196, 0.4988, 0.966], ["Al", 0.4605, 0.9936, 0.9322], ["Al", 0.5014, 0.689, 0.7415], ["O", 0.1939, 0.8399, 0.7752], ["O", 0.8222, 0.6862, 0.6166], ["Ga", 0.6657, 0.6483, 0.9444], ["N", 0.2697, 0.3055, 0.7999], ["Ga", 0.7744, 0.159, 0.6986], ["N", 0.991, 0.9973, 0.6186], ["N", 0.938, 0.6505, 0.666], ["Ga", 0.869, 0.9661, 0.8112], ["O", 0.532, 0.1977, 0.8689], ["O", 0.4605, 0.1539, 0.9201], ["O", 0.7732, 0.6303, 0.7737], ["O", 0.8128, 0.8429, 0.6606], ["Ga", 0.8378, 0.3212, 0.9423], ["Ga", 0.3863, 0.2696, 0.8257], ["Ga", 0.9142, 0.8622, 0.9033], ["O", 0.8113, 0.332, 0.6668], ["Ga", 0.1384, 0.0959, 0.7942], ["Ga", 0.3246, 0.9283, 0.8056], ["O", 0.6713, 0.3292, 0.963], ["Ga", 0.6481, 0.6819, 0.6378], ["Ga", 0.1458, 0.1666, 0.6376], ["O", 0.4913, 0.9935, 0.9669], ["Ga", 0.3094, 0.9729, 0.6409], ["Ga", 0.7588, 0.9667, 0.9335], ["Ga", 0.3581, 0.3774, 0.764], ["N", 0.2568, 0.0519, 0.8191], ["Ga", 0.9486, 0.3541, 0.8704], ["Al", 0.9053, 0.9686, 0.6881], ["O", 0.6793, 0.8152, 0.7548], ["O", 0.1551, 0.8335, 0.6173], ["O", 0.525, 0.072, 0.798], ["O", 0.4247, 0.5931, 0.8812], ["N", 0.4983, 0.3218, 0.7499], ["Ga", 0.1737, 0.8364, 0.893], ["O", 0.8309, 0.6634, 0.9651], ["Ga", 0.4965, 0.335, 0.6367]]}, "definitions": "The barrier for holes is the channel's valence edge less the insulator's, and that for electrons is the insulator's conduction edge less the channel's. By our own rule, the glass's valence edge passes over one filled level for every 20 anions, which in oxides usually puts it 0.2 to 0.7 eV under the highest, and with nitrogen can put it further. Its conduction edge passes over up to as many empty levels that are spread over fewer than ten atoms.", "run_times": ["r²SCAN and HSE06 on the channel's crystal (8 atoms): 8 s on 16 vCPUs (Intel Xeon).", "melt, quench and vibrations of the glass with PET-MAD, 6 runs (129 atoms): 1,604 to 1,886 s each on 4 vCPUs (Intel Xeon).", "r²SCAN relaxation of the glass in the DFT code, 6 runs (129 atoms): 150 to 509 s each on 16 vCPUs (Intel Xeon).", "levels of the glass in the DFT code, once with HSE06 and twice with dielectric-dependent PBE0, 6 runs (129 atoms): 658 to 970 s each on 16 vCPUs (Intel Xeon).", "melt and quench of the insulator on the channel with PET-MAD, 10 runs (305 atoms): 667 to 1,533 s each on 16 vCPUs (AMD EPYC, Intel Xeon).", "r²SCAN relaxation of the stack in the DFT code, 10 runs (401 atoms): 176 to 958 s each on 16 vCPUs (Intel Xeon)."]}